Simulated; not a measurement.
{"formula": "Ag6ZnF8", "space_group": "R-3", "property": "Bader charges", "method": {"name": "r²SCAN, with Bader's analysis of the density", "program": "our DFT code", "known_error": "In our tests on over 100 crystals, our DFT code's and VASP's mean charges of an element differed by 0.01 e in the median, and by about 0.3 e at most, in perchlorates, where our DFT code's match a calculation with all the electrons."}, "notes": ["A Bader charge is not an oxidation state: in a salt it's usually smaller, and in an alloy it also counts how the atoms share the space.", "Our own script averages the atoms' charges, and gives any maximum of the density on a bond between two like atoms of a non-metal or metalloid to those atoms.", "The remaining notes are on the crystal's structure and ground state.", "r²SCAN puts Cu's and Ag's filled d levels too high, so such a compound's gap is typically 1 to 2 eV too narrow, and can close."], "structure": {"cell": {"a": 7.089, "c": 14.156}, "sites": [["Ag", "18f", 0.0051, 0.4203, 0.0924], ["Zn", "3a", 0, 0, 0], ["F", "6c", 0, 0, 0.3476], ["F", "18f", 0.027, 0.2453, 0.9175]], "relaxed_in": "r²SCAN", "starting_structure": "a calculated one from the Alexandria database"}, "values": {"mean_charges_e": {"Ag": 0.75, "Zn": 1.5, "F": -0.75}, "mean_basin_volumes_Å3": {"Ag": 17.2, "Zn": 8.1, "F": 11.8}}, "ground_state": {"method": "r²SCAN", "program": "our DFT code", "energy_above_hull_meV_per_atom": 16, "magnetic_order": "none"}, "run_times": {"this_property": ["Our DFT code, r²SCAN single point with Bader charges (15 atoms, 6×6×6 k-mesh): 21 s on 4 vCPUs (AMD EPYC)."]}}